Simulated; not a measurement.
{"formula": "SbClF8", "space_group": "P-1", "property": "relaxed structure and formation energy", "method": {"name": "r²SCAN+rVV10", "program": "dft", "known_error": "On crystals of molecules or chains in our tests, it missed measured formation enthalpies by 0.07 eV per atom and volumes by 3% on average; but in 131 F-rich crystals, r²SCAN+rVV10, mostly without a U, made every volume smaller than the measured one, by 6% on average. Its competing phases and elements may have used any of our builds. Put on one zero, their energies agreed within 0.13 meV per atom in nine of ten, but about one magnetic run in fifty ended in another state."}, "notes": ["A learned potential took the relaxation's first steps, and DFT finished it. No distortion of lower symmetry was looked for, except any that an order of spins or orbitals brings, so the crystal may be unstable against one.", "The values with spin–orbit coupling rest on a further run, with no atom moved. All the others leave it out.", "The hull is built from a list of measured and predicted phases of these elements, in the same method. Most of those were relaxed by a learned potential and then loosely by DFT, which in a few left the potential's cell as it was.", "The cohesive energy is relative to free atoms, and not to free molecules.", "A label such as Sb1 counts that element's sites, in the structure's order.", "The formation energy is relative to rhombohedral Sb, Cl₂ molecules and F₂ molecules.", "In a crystal of molecules, the gap in r²SCAN+rVV10 was typically 35 to 45% narrower than by G₀W₀ in our tests."], "structure": {"cell": {"a": 4.982, "b": 5.501, "c": 10.274, "alpha": 91.58, "beta": 95.82, "gamma": 92.94}, "sites": [["Sb", "1a", 0, 0, 0], ["Sb", "1b", 0, 0, 0.5], ["Cl", "2i", 0.427, 0.3983, 0.2526], ["F", "2i", 0.1122, 0.7263, 0.4114], ["F", "2i", 0.1238, 0.2108, 0.3679], ["F", "2i", 0.1808, 0.841, 0.1394], ["F", "2i", 0.178, 0.3092, 0.0632], ["F", "2i", 0.2801, 0.9433, 0.8957], ["F", "2i", 0.3361, 0.0369, 0.6017], ["F", "2i", 0.3722, 0.4646, 0.8346], ["F", "2i", 0.398, 0.5399, 0.612]], "relaxed_in": "r²SCAN+rVV10", "before_relaxation": {"source": "a calculated one from the Materials Project", "space_group": "P-1", "cell": {"a": 5.095, "b": 5.545, "c": 10.342, "alpha": 91.11, "beta": 94.4, "gamma": 92.55}, "sites": [["Sb", "1a", 0, 0, 0], ["Sb", "1b", 0, 0, 0.5], ["Cl", "2i", 0.4185, 0.3932, 0.2487], ["F", "2i", 0.1143, 0.7226, 0.4177], ["F", "2i", 0.1294, 0.2013, 0.3655], ["F", "2i", 0.1654, 0.8361, 0.1388], ["F", "2i", 0.1693, 0.3029, 0.0659], ["F", "2i", 0.284, 0.946, 0.899], ["F", "2i", 0.3243, 0.0374, 0.6], ["F", "2i", 0.3912, 0.4689, 0.8428], ["F", "2i", 0.4083, 0.5426, 0.62]]}}, "values": {"formation_energy_eV_per_atom": -1.807, "energy_above_hull_meV_per_atom": 0, "cohesive_energy_eV_per_atom": 2.93, "band_gap_eV": 3.85, "gap_is_direct": true, "least_direct_gap_eV": 3.85, "density_g_per_cm3": 3.67, "volume_Å3_per_atom": 13.98, "magnetic_order": "none", "formation_energy_with_spin_orbit_eV_per_atom": -1.803, "band_gap_with_spin_orbit_eV": 3.85, "least_direct_gap_with_spin_orbit_eV": 3.85, "dimensions_of_bonding": 0, "is_polar": false, "nearest_neighbours_Å": {"Cl–F": 1.58, "Sb–F": 1.88}, "neighbours": {"Sb1 and Sb2": "6 F at 1.88 to 1.94 Å [SbF₆ octahedron]", "Cl": "4 F (2 at 1.58 to 1.59 and 2 at 2.23 to 2.24 Å, the nearest two 96° apart)", "F1, F3, F5 and F6": "1 Sb at 1.88 Å", "F2 and F4": "1 Sb at 1.94 Å and 1 Cl at 2.23 to 2.24 Å (Sb–F–Cl 129 to 156°)", "F7 and F8": "1 Cl at 1.58 to 1.59 Å"}, "lowest_mixture_of_other_formulas": [{"formula": "Sb2ClF15", "space_group": "P2_1/c", "share_of_atoms": 0.72, "formation_energy_eV_per_atom": -1.888, "structure_is_by_analogy": true}, {"formula": "Sb2Cl3F11", "space_group": "P2_1/c", "share_of_atoms": 0.16, "formation_energy_eV_per_atom": -1.961}, {"formula": "ClF3", "space_group": "Pnma", "share_of_atoms": 0.12, "formation_energy_eV_per_atom": -0.734, "structure_is_from": "the Materials Project"}], "energy_above_that_mixture_meV_per_atom": -46}, "measured": ["Measured: density 3.28 g/cm³ (single crystal, X-ray density, X-ray diffraction).", "Measured: volume 15.63 Å³/atom (diffraction)."], "notes_on_the_results": {"notes": ["Through its 6 F, each Sb shares corners with 2 Cl. Through its 4 F, Cl shares corners with 2 Sb.", "The strongest bonds, judged by their lengths, form separate SbF₆ and ClF₂ groups, and the shortest contact between those is Cl–F at 2.23 Å.", "Another structure of this formula, one built by analogy with a form of AsClF₈, in space group C2/c, lies 11 meV per atom above the crystal.", "No moments survive from a start with parallel spins.", "The band gap is direct, at Γ."]}, "run_times": {"relaxation_and_ground_state": ["The learned potential PET-MAD, first guess at the structure, which DFT may not use (20 atoms): 12 s on 4 vCPUs (AMD EPYC).", "r²SCAN+rVV10 single point (20 atoms, 32 k-points, spin-polarised): 9 s on 16 vCPUs (AMD EPYC).", "r²SCAN+rVV10 single point (20 atoms, 24 k-points): 7 s on 4 vCPUs (Intel Xeon).", "r²SCAN+rVV10 relaxation, 2 runs (20 atoms): 12 s (144 k-points, 2 steps) and 15 s (32 k-points, 9 steps) on 16 vCPUs (AMD EPYC).", "r²SCAN+rVV10 single point with band energies, 2 runs (20 atoms, 32 k-points): 7 s (bands at 37 k-points) and 14 s (bands at 154 k-points) on 16 vCPUs (AMD EPYC).", "r²SCAN+rVV10+SOC single point with band energies (20 atoms, 24 k-points, bands at 13 k-points): 14 s on 16 vCPUs (AMD EPYC).", "Together these used 20 vCPU-minutes."]}}